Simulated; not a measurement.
{"formula": "CuZn2InS4", "space_group": "I-42m", "property": "point defect", "of": {"defect": "S vacancy"}, "method": {"name": "HSE06 supercell at one k-point, with the atoms held where r²SCAN left them after a search in PBEsol, and corrected for its size", "program": "VASP 6.6.1, with our DFT code for the band gap and the permittivities, our DFT code for the step to the valence-band top, and pydefect 0.10.1 for the correction", "known_error": "Seven anion vacancies' levels were 0.5 eV from measured ones on average. Any check of this hybrid's levels against measurement, here or in the notes, used r²SCAN's step from the supercell's highest filled level to the valence-band top. None was repeated with the hybrid's own step, which is used here. That step is calculated in our DFT code, and is taken to be the same in VASP."}, "notes": ["Charges from +2 to −2 were calculated, in a supercell of 48 atoms whose images lie 10.2 Å apart. There, at one mean-value k-point, away from Γ, VASP relaxed 13 defect structures with PBEsol, and then, with r²SCAN, the best at each charge that the defect held. A relaxation stops, often at its first step in the second functional, once it is predicted to gain under 4 meV more in the first or 8 meV in the second, and that gain is counted. One that runs out of steps may have up to 50 meV left. The size correction (after Kumagai and Oba) uses a static permittivity of 9.5 to 9.8 by axis.", "The remaining notes are on the crystal's structure and ground state.", "r²SCAN puts Cu's and Ag's filled d levels too high, so such a compound's gap is typically 0.6 to 1.1 eV too narrow, and can close."], "structure": {"cell": {"a": 5.454, "c": 10.958}, "sites": [["Cu", "2a", 0, 0, 0], ["Zn", "4d", 0, 0.5, 0.25], ["In", "2b", 0, 0, 0.5], ["S", "8i", 0.2362, 0.2362, 0.1286]], "relaxed_in": "r²SCAN", "starting_structure": "a calculated one from the Materials Project"}, "values": {"host_band_gap_eV": 2.04, "stable_charges": [2, 0], "transition_levels": [{"charges": "+2/0", "above_valence_band_eV": 0.52, "below_conduction_band_eV": 1.53}]}, "ground_state": {"method": "r²SCAN", "program": "our DFT code", "energy_above_hull_meV_per_atom": 5, "magnetic_order": "none"}, "notes_on_the_results": {"notes": ["VASP then ran HSE06 on five of the defect's structures and on the perfect cell, with the atoms held. Those are the states that were stable in r²SCAN or might become so, and the hybrid hasn't tested any other charge. The valence-band top is the perfect cell's highest level, moved by HSE06's own step from its k-point to the true top, and the gap of 2.0 eV is HSE06's by our DFT code. The step from the perfect cell's highest filled level to the valence-band top is 0.26 eV, by two HSE06 runs in our DFT code on r²SCAN's structures: the perfect supercell at its one k-point, and the crystal's own cell on a k-mesh. Having only one k-point shifts that level, usually downwards through the exact exchange, and counting the step from it cancels that error.", "As the Fermi level rises through the gap, the defect's charge goes from +2 to 0. (+2/0) lies 0.52 eV above the valence-band top and 1.53 eV below the conduction-band bottom. It takes more than one electron at once (negative U), and there the charge +1 lies 0.15 eV higher. No negative state was found to be stable in the gap (though the crossing (0/−1) lies only 0.35 eV inside the conduction band).", "Counting from the valence-band top, the study from r²SCAN's energies, in the same gap, has (+2/0) at 0.53 eV.", "At a charge of +2, its nearest Cu (at first 2.30 Å away) moves about 0.55 Å outwards, its 2 nearest Zn (at first 2.34 Å away) move about 0.6 Å outwards, and its nearest In (at first 2.48 Å away) moves about 0.65 Å outwards. At a charge of 0, its nearest Cu (at first 2.30 Å away) moves about 0.5 Å outwards, its 2 nearest Zn (at first 2.34 Å away) move by up to 0.4 Å outwards and 0.2 Å inwards, and its nearest In (at first 2.48 Å away) moves about 0.7 Å inwards."]}, "run_times": {"this_property": ["Our DFT code, r²SCAN single point (8 atoms, 75 k-points): 5 s on 4 vCPUs (Intel Xeon 6975P-C).", "Our DFT code, HSE06 single point (8 atoms, 5×5×5 k-mesh): 33 s on 16 vCPUs (AMD EPYC).", "Our DFT code, r²SCAN single point with band energies (8 atoms, 147 k-points, bands at 4 k-points): 5 s on 4 vCPUs (Intel Xeon 6975P-C).", "Our DFT code, r²SCAN DFPT Γ-point phonons, permittivity and Born charges with their ground state (8 atoms, 147 k-points, further k-points of its own for the field's response): 79 s on 4 vCPUs (Intel Xeon 6975P-C).", "pydefect, finite-size charge corrections, 18 runs: 2 to 3 s each on 4 vCPUs, summing to 39 s.", "Our DFT code, HSE06 single point of the perfect supercell for the step to the valence-band top (48 atoms, 1 k-point): 30 s on 16 vCPUs (Intel Xeon).", "Our DFT code, HSE06 single point with band edges for the step to the valence-band top (8 atoms, 125 k-points): 21 s on 16 vCPUs (Intel Xeon).", "Its runs, timed or not, include those on the perfect crystal, and the semilocal search for the defect's structures."]}}